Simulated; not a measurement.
{"fragment": "C2H5", "formula": "C2H5", "face": "CoSi₂(110)", "about": "Part of a network of reactions for the thermal atomic layer deposition of CoSi2 on itself. The slab was cut from the crystal at rev-vdW-DF2's lattice (a = 5.349 Å), and is 7.6 Å thick, with its lowest 60% of atoms held and Co and Si outermost. In rev-vdW-DF2 its surface energy is 16% above that of the lowest face that was tried, (111), at chemical potentials midway between those of the film's equilibria with its two neighbouring solids. In rev-vdW-DF2's tests of this slab with Cl, CO and an adatom, a finer k-mesh than the energies' moved an energy of adsorption by up to 0.03 eV (1.8%), a wider cell (where the site was the same) by 0.02 eV (1.3%), and more held layers by 0.03 eV (1.8%), where the percentages are of those energies' mean size.", "method": "Plane-wave PAW DFT. rev-vdW-DF2 made the structures and vibrations, from starts that learned potentials proposed, and r²SCAN+rVV10, optB88-vdW and RPBE are single points on those structures. optB88-vdW is close kin to rev-vdW-DF2, so their agreement shows little, and RPBE has no dispersion, so it binds large fragments too weakly. A star marks what is adsorbed. Each fragment is alone in its cell on a clean face, where a film that grows is crowded and rough. Energies are electronic, with no zero-point energy unless they say so. The slab is Co30Si60, with its lowest 54 atoms held, in a cell of 1.21 nm² by 25 Å, with a dipole correction. Its k-mesh is 2×2 shifted for structures and 3×3 shifted for energies, which are extrapolated from a Gaussian smearing of 0.2 eV. Each energy had a search for lower electronic states. rev-vdW-DF2's also tested for a magnet, and the other methods have spin only where it found one. Free molecules and solids were relaxed in rev-vdW-DF2 too, in cells and meshes of their own, and each method has one cutoff for them and the slab. Atoms count as bonded within 1.22 times the sum of their covalent radii plus 0.1 Å, and hollows of different stacking aren't told apart. Wavenumbers are with the slab held still, so by the reduced mass the stretch of a bond to one of its atoms is too low, by up to about half where that atom is much the lighter.", "search": "The learned potential PET-MAD relaxed 40 starts, which were made by docking it at random sites. It then tried 16 changes to the lowest. Another learned potential relaxed 96 more starts. DFT relaxed 5 of the proposed structures.", "known_errors": ["Against 9 binding energies of H, O and small molecules on Ru, Rh and Ir, derived from measurements, the mean absolute error was 0.33 eV (29% of the mean size) in rev-vdW-DF2, 0.49 (43%) in r²SCAN+rVV10, 0.33 (29%) in optB88-vdW and 0.29 (25%) in RPBE. In rev-vdW-DF2, all of them were too strong. RPBE's error is mostly that of NH₃ and two alkanes, which it binds too weakly or not at all. In rev-vdW-DF2, 7 differences between them of over 0.2 eV (0.61 on average) were 25% off, and 100% had the right sign. So rev-vdW-DF2 missed our pass mark (0.2 eV and 25%, with differences under 50% off and 85% right in sign). Trends between faces are barely tested. No measured case had a halogen, a precursor or a large ligand, or was on Mo or a compound.", "A random 75 early fragments were searched again, about three times as hard and from another seed. In rev-vdW-DF2 that found a state over 0.1 eV lower (3% of a mean formation energy) in 6 of them, by at most 0.8 eV. The larger ones among them had had about 50 to 65 starts on PET-MAD, where later ones have 112."], "first_starts_that_became_something_else_on_PET-MAD": {"C2H4* + H*": 3}, "formation_energy_eV": {"reaction": "2 CH4(g) → C2H5* + 1.5 H2(g)", "rev-vdW-DF2": 0.78, "r²SCAN+rVV10": 0.85, "optB88-vdW": 0.7, "RPBE": 1.44, "range": "0.74 eV, 79% of their mean size (0.15 eV without RPBE)", "signs": "agree"}, "in_rev-vdW-DF2": {"bonded": "C to 1 Si", "bonds_to_the_slab_Å": {"C1–Si(s)": [1.93]}, "own_bonds_Å": {"C1–H2": 1.1, "C1–H3": 1.1, "C1–C4": 1.53, "C4–H5": 1.1, "C4–H6": 1.1, "C4–H7": 1.1}, "bader_charge_e": -0.61, "bader_charges_e": {"C1": -0.63, "H2": 0.0, "H3": 0.01, "C4": 0.02, "H5": -0.01, "H6": 0.0, "H7": -0.01}, "work_function_eV": {"clean": 5.09, "with_it": 4.86}, "largest_move_of_a_slab_atom_Å": 0.33, "poses_and_their_eV_above_it_on_the_structures_mesh": [["C to 1 Si", 0.0], ["C to 1 Si; H to 1 Co", 0.05], ["C to 1 Si; H to 1 Co", 0.15]], "structure_Å": "C1 0.00 0.00 1.93; H2 1.03 -0.41 1.98; H3 -0.65 -0.76 2.40; C4 -0.12 1.33 2.68; H5 0.53 2.11 2.23; H6 0.18 1.21 3.73; H7 -1.15 1.72 2.65; Si(s) -0.56 0.01 0.08"}, "run_times": ["a search for a fragment's poses with the learned potential PET-MAD (97 atoms): 341 s on 16 vCPUs (Intel Xeon).", "relaxations with a learned potential, and not DFT (97 atoms): 11 s on one shared H100.", "rev-vdW-DF2 relaxation of a slab, 6 runs (90 to 97 atoms): 25 to 468 s each on 16 vCPUs (AMD EPYC, Intel Xeon).", "rev-vdW-DF2 single point on a slab, with a search for lower electronic states, 3 runs (90 to 97 atoms): 59 to 470 s each on 16 vCPUs (AMD EPYC, Intel Xeon).", "r²SCAN+rVV10 single point on a slab, with a search for lower electronic states, 2 runs (90 to 97 atoms): 132 to 168 s each on 16 vCPUs (AMD EPYC).", "optB88-vdW single point on a slab, with a search for lower electronic states, 2 runs (90 to 97 atoms): 134 to 154 s each on 16 vCPUs (Intel Xeon).", "RPBE single point on a slab, with a search for lower electronic states, 2 runs (90 to 97 atoms): 38 to 91 s each on 16 vCPUs (AMD EPYC, Intel Xeon).", "rev-vdW-DF2 force constants of an adsorbate by finite differences in the DFT code, 2 runs (97 atoms): 241 to 374 s each on 16 vCPUs (AMD EPYC)."]}